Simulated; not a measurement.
{"formula": "HfZnAl", "space_group": "P-6m2", "property": "relaxed structure and formation energy", "method": {"name": "r²SCAN", "program": "dft", "known_error": "On alloys and other crystals with few anions or none in our tests, it missed measured formation enthalpies by 0.05 eV per atom and volumes by 1.5% on average. Its competing phases and elements may have used any of our builds. Put on one zero, their energies agreed within 0.13 meV per atom in nine of ten, but about one magnetic run in fifty ended in another state."}, "notes": ["A learned potential took the relaxation's first steps, and DFT finished it. No distortion of lower symmetry was looked for, except any that an order of spins or orbitals brings, so the crystal may be unstable against one.", "The values with spin–orbit coupling rest on a further run, with no atom moved. All the others leave it out.", "The hull is built from a list of measured and predicted phases of these elements, in the same method. Most of those were relaxed by a learned potential and then loosely by DFT, which in a few left the potential's cell as it was.", "In our tests the cohesive energies of 22 transition metals missed by 0.4 eV per atom on average, and a compound carries its elements' errors in proportion.", "The states at the Fermi level are averaged over about 0.1 eV.", "The formation energy is relative to hcp Hf, hcp Zn and fcc Al."], "values": {"formation_energy_eV_per_atom": -0.418, "energy_above_hull_meV_per_atom": 18, "cohesive_energy_eV_per_atom": 4.23, "band_gap_eV": 0.0, "states_at_fermi_level_per_eV_per_atom": 0.31, "unenhanced_sommerfeld_coefficient_mJ_per_K2_per_mol_of_atoms": 0.73, "density_g_per_cm3": 8.88, "volume_Å3_per_atom": 16.88, "magnetic_order": "none", "formation_energy_with_spin_orbit_eV_per_atom": -0.417, "band_gap_with_spin_orbit_eV": 0.0, "states_at_fermi_level_with_spin_orbit_per_eV_per_atom": 0.3, "dimensions_of_bonding": 3, "is_polar": false, "nearest_neighbours_Å": {"Zn–Al": 2.49, "Hf–Zn": 2.94}, "neighbours": {"Hf": "6 Zn at 2.94 Å, 6 Al at 2.94 Å and 2 Hf at 3.15 Å", "Zn": "3 Al at 2.49 Å, 6 Hf at 2.94 Å and 2 Zn at 3.15 Å", "Al": "3 Zn at 2.49 Å, 6 Hf at 2.94 Å and 2 Al at 3.15 Å"}, "lowest_mixture_of_other_formulas": [{"formula": "Hf2ZnAl3", "space_group": "R-3m", "share_of_atoms": 0.667, "formation_energy_eV_per_atom": -0.5, "structure_is_from": "the Materials Project"}, {"formula": "HfZn2", "space_group": "Fd-3m", "share_of_atoms": 0.333, "formation_energy_eV_per_atom": -0.288, "structure_is_from": "the Materials Project"}], "energy_above_that_mixture_meV_per_atom": 12}, "structure": {"cell": {"a": 4.311, "c": 3.146}, "sites": [["Hf", "1a", 0, 0, 0], ["Zn", "1d", "1/3", "2/3", 0.5], ["Al", "1f", "2/3", "1/3", 0.5]], "relaxed_in": "r²SCAN", "before_relaxation": {"source": "a calculated one from the Alexandria database", "space_group": "P-6m2", "cell": {"a": 4.335, "c": 3.177}, "sites": [["Hf", "1a", 0, 0, 0], ["Zn", "1d", "1/3", "2/3", 0.5], ["Al", "1f", "2/3", "1/3", 0.5]]}}, "notes_on_the_results": {"notes": ["The crystal lies 18 meV per atom above another structure of this formula, one from the Materials Project in space group Imma. That structure has a formation energy of −0.435 eV per atom and 16.5 Å³ per atom, and is listed with 6 atoms in its primitive cell. On its own mesh of k-points, that structure's gap is zero in r²SCAN.", "No lower state came from starting with parallel spins."]}, "run_times": {"relaxation_and_ground_state": ["The learned potential PET-MAD, first guess at the structure, which DFT may not use (3 atoms): 9 s on 4 vCPUs (Intel Xeon).", "r²SCAN single point, 4 runs (3 atoms): from 5 s (704 k-points, light settings) to 8 s (704 k-points, spin-polarised, light settings) on 4 vCPUs (AMD EPYC), summing to 27 s.", "r²SCAN relaxation (3 atoms, 972 k-points, 5 steps): 8 s on 4 vCPUs (AMD EPYC).", "r²SCAN relaxation (3 atoms, 5,376 k-points, 5 steps): 14 s on 16 vCPUs (AMD EPYC).", "r²SCAN single point with band energies (3 atoms, 1,053 k-points, bands at 317 k-points): 10 s on 4 vCPUs (AMD EPYC).", "r²SCAN single point with density of states (3 atoms, 3,042 k-points): 14 s on 4 vCPUs (AMD EPYC).", "r²SCAN+SOC single point with density of states (3 atoms, 3,042 k-points): 14 s on 16 vCPUs (AMD EPYC).", "Together these used 12 vCPU-minutes."]}}